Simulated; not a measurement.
{"formula": "K3CoO3", "space_group": "P6_3/m", "property": "refractive index and optical absorption", "method": {"name": "r²SCAN+U by independent particles, moved to HSE06's gap, without excitons, local fields, phonons or spin–orbit coupling", "program": "dft", "known_error": "We have no test on magnets, and in our tests on 54 other crystals with direct gaps over 1.2 eV, it missed the refractive index measured below the gap by 3% on average."}, "notes": ["In a magnet one shift for all transitions is crude, and those within an ion's own shell, which colour many such crystals, are missing.", "The onsets share the error of HSE06's gap. In our tests on 44 magnetic insulators of 3d metals, HSE06 missed the measured gap, mostly an edge of absorption, by 0.7 eV on average, and was usually too wide.", "The remaining notes are on the crystal's structure and ground state.", "In our tests on oxides, the gap in r²SCAN with a U missed measured ones by 0.5 eV on average, and was about as often too wide as too narrow.", "r²SCAN+U can choose the wrong magnetic order, or give one to a crystal that really has none."], "values": {"refractive_index_at_long_wavelengths": 1.69, "electronic_permittivity": 2.85, "refractive_index_at_589_nm": 1.74, "refractive_index_at_589_nm_by_polarisation": {"across c": 1.81, "along c": 1.59}, "birefringence_at_long_wavelengths": 0.179, "birefringence_at_589_nm": 0.217, "abbe_number": 19, "onset_of_direct_absorption_at_1_per_μm_eV": 3.63, "onset_above_band_gap_eV": 0.04, "onset_of_direct_absorption_at_10_per_μm_eV": 4.64, "direct_absorption_at_589_nm_per_μm": 0, "efficiency_of_an_ideal_solar_cell_0.5_μm_thick_by_direct_absorption_percent": 0.7}, "structure": {"cell": {"a": 7.679, "c": 5.488}, "sites": [["K", "6h", 0.3642, 0.0953, 0.25], ["Co", "2c", "1/3", "2/3", 0.25], ["O", "6h", 0.1189, 0.696, 0.25]], "relaxed_in": "r²SCAN+U (U = 2.3 eV on Co)", "starting_structure": "a calculated one, made by putting other elements into a structure from the Materials Project or the Crystallography Open Database and relaxing it with the learned potential PET-OMat"}, "ground_state": {"method": "r²SCAN+U", "program": "dft", "energy_above_hull_meV_per_atom": 13, "magnetic_order": "ferromagnetic"}, "notes_on_the_results": {"notes": ["Every transition is moved up by 1.12 eV, which makes the least direct gap 3.59 eV, as in HSE06. That is also its band gap.", "The transition across r²SCAN+U's least direct gap, at Γ, is allowed: its Kane energy 2|p|²/m is 1.49 eV, as a mean over polarisations (2.2 across c and 0.00 along c). That is summed over the 2 transitions within about 0.03 eV of the lowest.", "Some polarisation reaches 1 per μm at 3.62 eV, and at 4.31 eV all of them do, a spread of 0.69 eV. By axis, it is first reached at 3.62 eV across c and 4.31 eV along c.", "Up to 11 eV, the mean ε₂, smoothed by 0.1 eV, has 6 peaks, of which the lowest in energy and the most prominent are 2.9 at 4.8 eV, 4.2 at 5.5 eV, 3.3 at 7.6 eV and 1.9 at 10.4 eV.", "The remaining notes are on the crystal's structure and ground state.", "The crystal lies 13 meV per atom above another structure of this formula, one built by analogy with a form of K₃MnO₃, in space group C2/m."]}, "run_times": {"this_property": ["HSE06 single point with band energies (14 atoms, 36 k-points, bands at 3 k-points, spin-polarised): 1.7 min on 16 vCPUs (Intel Xeon).", "r²SCAN+U single point with independent-particle optics (14 atoms, 252 k-points, 131 bands, k·p interpolation between the k-points, spin-polarised): 41 s on 16 vCPUs (Intel Xeon).", "r²SCAN+U single point with independent-particle optics (14 atoms, 252 k-points, 1 k-point for the optics, 33 empty bands, spin-polarised): 37 s on 16 vCPUs (Intel Xeon).", "Together these used 49 vCPU-minutes."]}}